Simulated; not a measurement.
{"formula": "Rb2Nd2ZrSe6", "space_group": "C2/m", "property": "effective masses", "method": {"name": "r²SCAN+rVV10 without spin–orbit coupling or phonons, as the bare bands' conductivity masses, averaged over each edge's carriers at 300 K", "program": "Our DFT code and BoltzTraP2 26.3.1", "known_error": "We have no test with 4f electrons in the core, and in our tests against HSE06 with spin–orbit coupling, r²SCAN's mean masses were 8% off for the electrons of 12 semiconductors and 13% off for the holes of nine, which were mostly too light."}, "notes": ["A carrier's mass is the harmonic mean over directions.", "The distance to the next band is the least at one k-point, among the states within 0.1 eV of the edge.", "Real 4f levels, which are left out, can lie within the gap, and then take the place of a band edge.", "Coordinates of k are in the reciprocal axes of the conventional cell.", "The remaining notes are on the crystal's structure and ground state.", "Nd is calculated as trivalent, with its 4f electrons held in the core, so their moment and levels are left out. Its PAW file is pslibrary's, regenerated with an added f projector that was set by agreement with VASP.", "The gap in r²SCAN+rVV10 is typically 20 to 30% too narrow, by our tests."], "values": {"electron_mass_mₑ": 0.72, "electron_masses_by_direction_mₑ": {"along b": 0.41, "at 12° from the normal to the bc plane": 0.86, "at 12° from c": 1.8}, "electron_density_of_states_mass_mₑ": 0.93, "effective_density_of_conduction_states_at_300_K_per_cm3": 2.3e+19, "conduction_bottom_at": "zone-boundary point k = (0, 1, 0)", "distance_to_the_next_conduction_band_eV": 0.24, "hole_mass_mₑ": 0.74, "hole_masses_by_direction_mₑ": {"along b": 0.46, "along a": 0.56, "normal to the ab plane": 11}, "hole_density_of_states_mass_mₑ": 1.4, "effective_density_of_valence_states_at_300_K_per_cm3": 4.3e+19, "valence_top_at": "Γ", "distance_to_the_next_valence_band_eV": 0.0}, "structure": {"cell": {"a": 7.24, "b": 12.417, "c": 8.411, "beta": 107.32}, "sites": [["Rb", "4g", 0, 0.1727, 0], ["Nd", "4h", 0, 0.3334, 0.5], ["Zr", "2c", 0, 0, 0.5], ["Se", "4i", 0.2405, 0, 0.305], ["Se", "8j", 0.2239, 0.1545, 0.6965]], "relaxed_in": "r²SCAN+rVV10", "starting_structure": "a calculated one from the Alexandria database"}, "ground_state": {"method": "r²SCAN+rVV10", "program": "our DFT code", "energy_above_hull_meV_per_atom": 21, "magnetic_order_without_4f_moments": "none"}, "run_times": {"this_property": ["Our DFT code, r²SCAN+rVV10 single point with band energies, 6 runs (11 atoms, 24 k-points): from 10 s (bands at 55 k-points) to 34 s (bands at 320 k-points) on 16 vCPUs, summing to 2.2 min.", "BoltzTraP2, band interpolation and Boltzmann transport (11 atoms, 6 bands, 642 irreducible k-points): 26 s on 4 vCPUs (AMD EPYC).", "Together these used 37 vCPU-minutes."]}}